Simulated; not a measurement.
{"formula": "Mg5PdGa4", "space_group": "P4/mmm", "property": "plasma frequency and Fermi velocity", "method": {"name": "r²SCAN", "program": "The DFT code and BoltzTraP2 26.3.1", "known_error": "In our tests on 28 metals, its plasma frequencies missed the measured ones by 13% in the median and were mostly too high, most of all in the magnets Fe and FeSn, at 1.7 and 2.6 times the measured."}, "notes": ["BoltzTraP2 interpolated the bands from 5046 irreducible k-points. The sums over the Fermi surface are at 300 K, without spin–orbit coupling. The plasma frequency is Drude's, unscreened. All electrons are taken to have one mean free path λ, which isn't calculated. Correlations that make electrons heavier are left out."], "structure": {"cell": {"a": 3.246, "c": 17.068}, "sites": [["Mg", "1a", 0, 0, 0], ["Mg", "2g", 0, 0, 0.2093], ["Mg", "2g", 0, 0, 0.4126], ["Pd", "1d", 0.5, 0.5, 0.5], ["Ga", "2h", 0.5, 0.5, 0.105], ["Ga", "2h", 0.5, 0.5, 0.3124]], "relaxed_in": "r²SCAN", "starting_structure": "a calculated one from the Alexandria database"}, "values": {"plasma_frequency_eV": 8.07, "rms_fermi_velocity_1e5_m_per_s": 12.1, "resistivity_times_mean_free_path_1e-16_ohm_m2": 9.73, "lowest_plasma_frequency_eV": 6.97, "highest_plasma_frequency_eV": 8.57, "resistivity_times_mean_free_path_along_best_axis_1e-16_ohm_m2": 8.95, "resistivity_times_mean_free_path_along_worst_axis_1e-16_ohm_m2": 11.8}, "ground_state": {"method": "r²SCAN", "program": "dft", "energy_above_hull_meV_per_atom": 55, "magnetic_order": "none"}, "notes_on_the_results": {"notes": ["The plasma frequency is 8.57 eV in the ab plane and 6.97 along c, with a root mean square of 8.07. On their own k-mesh, these sums have 0.30 states per eV and atom at the Fermi level.", "The resistivity times λ is 8.95 × 10⁻¹⁶ Ω m² in the ab plane and 11.8 along c, with a harmonic mean of 9.73."]}, "run_times": {"this_property": ["r²SCAN single point with band energies (10 atoms, 288 k-points, bands at 56 k-points): 28 s on 4 vCPUs (Intel Xeon).", "r²SCAN single point with band energies, 12 runs (10 atoms, 288 k-points): from 9 s (bands at 128 k-points) to 44 s (bands at 320 k-points) on 16 vCPUs, summing to 4.4 min.", "BoltzTraP2, band interpolation and Boltzmann transport, 5 runs (10 atoms): from 15 s (8 bands, 56 irreducible k-points) to 37 s (9 bands, 1,936 irreducible k-points) on 4 vCPUs (AMD EPYC), summing to 1.8 min.", "BoltzTraP2, band interpolation and Boltzmann transport (10 atoms, 8 bands, 5,046 irreducible k-points): 2.4 min on 32 vCPUs (AMD EPYC).", "Together these used 2.6 vCPU-hours."]}}